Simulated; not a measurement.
{"step": "cyclo[CH(SiCl)CHCHCHCH]* → cyclo[CH(Si)CHCHCHCH]* + Cl*", "face": "NiSi₂(111)", "about": "Part of a network of reactions for the thermal atomic layer deposition of NiSi2 on itself. The slab was cut from the crystal at rev-vdW-DF2's lattice (a = 5.437 Å), and is 10.9 Å thick, with its lowest 50% of atoms held and Si outermost. In rev-vdW-DF2 it had the lowest surface energy of 18 endings of 9 low-index faces that aren't polar, each in its smallest cell, at chemical potentials midway between those of the film's equilibria with its two neighbouring solids. In rev-vdW-DF2's tests of this slab with Cl, CO and an adatom, a finer k-mesh than the energies' moved an energy of adsorption by up to 0.02 eV (2.5%), a wider cell (where the site was the same) by 0.009 eV (1.1%), and more held layers by 0.01 eV (1.2%), where the percentages are of those energies' mean size.", "method": "Plane-wave PAW DFT in our DFT code. rev-vdW-DF2 made the structures and vibrations, from starts that learned potentials proposed, and r²SCAN+rVV10, optB88-vdW and RPBE are single points on those structures. optB88-vdW is close kin to rev-vdW-DF2, so their agreement shows little, and RPBE has no dispersion, so it binds large fragments too weakly. A star marks what is adsorbed. Each fragment is alone in its cell on a clean face, where a film that grows is crowded and rough. Energies are electronic, with no zero-point energy unless they say so. The slab is Ni36Si72, with its lowest 54 atoms held, in a cell of 1.15 nm² by 27.5 Å, with a dipole correction. Its k-mesh is 2×2 shifted for structures and 3×3 shifted for energies, which are extrapolated from a Gaussian smearing of 0.2 eV. Each energy had a search for lower electronic states. rev-vdW-DF2's also tested for a magnet, and the other methods have spin only where it found one. Wavenumbers are with the slab held still, so by the reduced mass the stretch of a bond to one of its atoms is too low, by up to about half where that atom is much the lighter. Reactants and products are each at their lowest found, and apart, from runs that aren't among those timed here. Atoms count as bonded within 1.22 times the sum of their covalent radii plus 0.1 Å, and hollows of different stacking aren't told apart.", "search": "The learned potential PET-MAD began 18 scans and 40 guesses with the bonds half made, and refined the lowest, which it also tried at 24 other places. Another learned potential climbed from 32 copies of the lowest tops. DFT tried 2 of the lowest paths, and a lower one may exist. Moves between sites and conformers are taken to be faster than the step. One calculator jumped between all these structures, which is the likely cause of any warning on its trajectory's energy.", "known_errors": ["Against 15 barriers of small molecules on Ru, Rh, Ir and NiAl, derived from measurements (three are those of functionals that match molecular beams, one of them RPBE), the mean absolute error was 0.41 eV (46% of the mean size) in rev-vdW-DF2, 0.50 (55%) in r²SCAN+rVV10, 0.35 (39%) in optB88-vdW and 0.16 (18%) in RPBE. On average rev-vdW-DF2 put the 7 from the gas 0.56 eV (77%) too low, the 5 splittings on the surface 0.29 eV (31%) too low and the 3 recombinations 0.28 eV (22%) too high. In rev-vdW-DF2, 29 differences between them of over 0.2 eV (0.87 on average) were 58% off, and 86% had the right sign. So rev-vdW-DF2 missed our pass mark (0.2 eV and 25%, with differences under 50% off and 85% right in sign). RPBE met it. Trends between faces are barely tested. No measured case had a halogen, a precursor or a large ligand, or was on Mo or a silicide.", "A random 162 steps were searched again on PET-MAD alone, about three times as hard and from another seed. In rev-vdW-DF2 its top was over 0.1 eV lower (about 14% of a typical barrier) in 24, and that much higher in 11. Only 10 of the lower ones were converged saddles that lead to the products, and those were at most 0.5 eV lower.", "As a test of the program alone, VASP made r²SCAN+rVV10 single points on the same structures for 1099 steps of smaller fragments without spin. Its barriers differed from our DFT code's by a mean 0.004 eV (0.6% of their mean size), and by at most 0.03."], "outcome": "The top is a saddle that was converged on DFT's forces, with a negative curvature along its mode. DFT relaxations from its two sides gave the structures before and after it. Those could stop at 0.05 eV/Å, so either may be a shelf and no true minimum.", "top_above_the_reactants_eV": {"rev-vdW-DF2": 0.53, "r²SCAN+rVV10": 0.66, "optB88-vdW": 0.54, "RPBE": 0.57, "range": "0.13 eV, 23% of their mean size (0.13 eV without RPBE)"}, "reaction_energy_eV": {"rev-vdW-DF2": -0.05, "r²SCAN+rVV10": -0.07, "optB88-vdW": -0.06, "RPBE": -0.09, "range": "0.04 eV, of values near zero (0.02 eV without RPBE)", "signs": "agree"}, "rates": {"about": "By transition-state theory, at kT/h over the highest in free energy of the top and the two sides, with no tunnelling, diffusion or count of equivalent paths. Where two fragments meet, a constant is per site, and is to be multiplied by both coverages. The adsorbate's atoms vibrate harmonically on a rigid slab, with imaginary modes and those under 50 cm⁻¹ raised to that, which understates the entropy of what is loosely bound.", "°C": [200, 300, 400], "forward": {"rev-vdW-DF2_zero_point_change_to_the_top_eV": -0.03, "rev-vdW-DF2_prefactor_over_the_top_at_300_°C_per_s": "3.2e+12", "log10_rate_constant_per_s": {"rev-vdW-DF2": [7.1, 8.0, 8.7], "r²SCAN+rVV10": [5.8, 7.0, 7.8], "optB88-vdW": [7.0, 8.0, 8.7], "RPBE": [6.7, 7.7, 8.5], "range": [1.3, 1.0, 0.9], "range_without_RPBE": [1.3, 1.0, 0.9]}}, "backward": {"rev-vdW-DF2_zero_point_change_to_the_top_eV": -0.01, "rev-vdW-DF2_prefactor_over_the_top_at_300_°C_per_s": "2.6e+12", "log10_rate_constant_per_s": {"rev-vdW-DF2": [6.4, 7.4, 8.2], "r²SCAN+rVV10": [4.8, 6.1, 7.1], "optB88-vdW": [6.2, 7.3, 8.1], "RPBE": [5.5, 6.7, 7.6], "range": [1.6, 1.3, 1.1], "range_without_RPBE": [1.6, 1.3, 1.1]}}}, "in_rev-vdW-DF2": {"apart": {"cyclo[CH(SiCl)CHCHCHCH]*": "Si to 1 Ni and 2 Si; C to 1 Si (×2)", "Cl*": "Cl to 1 Si", "cyclo[CH(Si)CHCHCHCH]*": "Si to 1 Ni and 2 Si; C to 1 Si (×2)"}, "along_the_path": {"before": {"eV_against_the_top_on_the_structures_mesh": -0.55, "parting_Cl1–Si2_Å": 2.12, "bonded": "Si to 1 Ni and 2 Si; C to 1 Si (×2)"}, "top": {"eV_against_the_top_on_the_structures_mesh": 0.0, "parting_Cl1–Si2_Å": 2.63, "bonded": "Cl to 1 Si; Si to 1 Ni and 2 Si; C to 1 Si (×2)"}, "after": {"eV_against_the_top_on_the_structures_mesh": -0.55, "parting_Cl1–Si2_Å": 4.05, "bonded": "Cl to 1 Si; Si to 1 Ni and 2 Si; C to 1 Si (×2)"}}, "at_the_top": {"bonds_to_the_slab_Å": {"Cl1–Si(s)": [2.42], "Si2–Si(s)": [2.35, 2.41], "Si2–Ni(s)": [2.37], "C5–Si(s)": [1.98], "C7–Si(s)": [2.03]}, "own_bonds_Å": {"Cl1–Si2": 2.63, "Si2–C3": 1.96, "C3–C5": 1.56, "C5–C7": 1.59, "C7–C9": 1.49, "C3–C11": 1.5, "C9–C11": 1.35}, "bader_charge_e": -1.25, "bader_charges_e": {"Cl1": -0.61, "Si2": 0.9, "C3": -0.56, "C5": -0.55, "C7": -0.5, "C9": -0.03, "C11": -0.05}, "work_function_eV": {"clean": 4.74, "with_it": 4.38}, "d_band_centre_of_the_bonded_atoms_when_clean_eV": -2.67, "largest_move_of_a_slab_atom_Å": 0.31, "wavenumbers_cm-1": "162i 93 102 133 142 181 206 266 284 304 345 463 598 644 705 735 750 823 892 917 980 1003 1027 1055 1074 1100 1138 1203 1214 1319 1571 2898 2929 2960 3078 3100", "structure_Å": "Cl1 0.00 0.00 2.25; Si2 2.12 -1.28 1.36; C3 3.07 -2.44 2.63; H4 3.60 -1.80 3.35; C5 4.04 -3.38 1.85; H6 4.99 -3.43 2.41; C7 3.37 -4.82 1.91; H8 4.11 -5.55 2.29; C9 2.23 -4.63 2.85; H10 1.58 -5.46 3.15; C11 2.06 -3.36 3.24; H12 1.26 -3.00 3.89; Si(s) -0.96 0.63 0.12; Ni(s) 2.79 -1.59 -0.89; Si(s) 2.77 0.66 0.09; Si(s) 0.78 -2.65 0.01; Si(s) 4.61 -2.78 0.05; Si(s) 2.87 -5.76 0.18"}}, "run_times": ["a search for a fragment's poses with the learned potential PET-MAD (120 atoms): 1,414 s on 16 vCPUs (AMD EPYC).", "a search for a step's saddles with the learned potential PET-MAD (120 atoms): 1,057 s on 16 vCPUs (AMD EPYC).", "rev-vdW-DF2 search for a saddle and its ends in our DFT code, with the learned potential PET-MAD choosing the steps (120 atoms): 782 s on 16 vCPUs (AMD EPYC).", "rev-vdW-DF2 relaxation of a slab in our DFT code (108 atoms): 33 s on 16 vCPUs (AMD EPYC).", "rev-vdW-DF2 single point on a slab in our DFT code, with a search for lower electronic states, 3 runs (108 to 120 atoms): 26 to 305 s each on 16 vCPUs (AMD EPYC).", "r²SCAN+rVV10 single point on a slab in our DFT code, with a search for lower electronic states, 2 runs (108 to 120 atoms): 128 to 157 s each on 16 vCPUs (AMD EPYC).", "optB88-vdW single point on a slab in our DFT code, with a search for lower electronic states, 2 runs (108 to 120 atoms): 47 to 80 s each on 16 vCPUs (AMD EPYC).", "RPBE single point on a slab in our DFT code, with a search for lower electronic states, 2 runs (108 to 120 atoms): 42 to 45 s each on 16 vCPUs (AMD EPYC).", "searches for saddles and their ends with a learned potential, and not DFT (120 atoms): 21 s on one shared H100.", "rev-vdW-DF2 force constants of an adsorbate by finite differences in our DFT code, 2 runs (120 atoms): 540 to 635 s each on 16 vCPUs (AMD EPYC)."]}